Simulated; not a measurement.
{"formula": "SrAl2O4", "space_group": "Ama2", "property": "effective masses", "method": {"name": "r²SCAN without spin–orbit coupling or phonons, as the bare bands' conductivity masses, averaged over each edge's carriers at 300 K", "program": "The DFT code and BoltzTraP2 26.3.1", "known_error": "We have no test on bands as narrow as its holes', whose masses depend strongly on the functional, and whose real carriers often hop as small polarons, while in our tests the electrons' masses of 12 semiconductors were 8% off HSE06's."}, "notes": ["A carrier's mass is the harmonic mean over directions.", "The distance to the next band is the least at one k-point, among the states within 0.1 eV of the edge.", "The remaining notes are on the crystal's structure and ground state.", "The gap in r²SCAN is typically 20 to 30% too narrow, by our tests."], "caution": "The crystal's structure or ground state is in some doubt; see the notes after the results.", "values": {"electron_mass_mₑ": 0.47, "electron_masses_by_direction_mₑ": {"along c": 0.45, "along a": 0.47, "along b": 0.48}, "electron_density_of_states_mass_mₑ": 0.46, "effective_density_of_conduction_states_at_300_K_per_cm3": 7.8e+18, "conduction_bottom_at": "Γ", "distance_to_the_next_conduction_band_eV": 1.7, "hole_mass_mₑ": 3.1, "hole_masses_by_direction_mₑ": {"along b": 2.3, "along a": 2.4, "along c": 10}, "hole_density_of_states_mass_mₑ": 4.8, "effective_density_of_valence_states_at_300_K_per_cm3": 2.7e+20, "valence_top_at": "Γ", "distance_to_the_next_valence_band_eV": 0.14}, "structure": {"cell": {"a": 8.49, "b": 8.859, "c": 5.127}, "sites": [["Sr", "4b", 0.25, 0.0043, 0], ["Al", "8c", 0.054, 0.1744, 0.4664], ["O", "4a", 0, 0, 0.3334], ["O", "4b", 0.25, 0.2033, 0.3744], ["O", "8c", 0.0449, 0.1774, 0.8085]], "relaxed_in": "r²SCAN", "starting_structure": "a calculated one from the Open Quantum Materials Database"}, "ground_state": {"method": "r²SCAN", "program": "dft", "energy_above_hull_meV_per_atom": 15, "magnetic_order": "none"}, "notes_on_the_results": {"notes": ["The remaining notes are on the crystal's structure and ground state.", "The crystal lies 15 meV per atom above another structure of this formula, a measured one (COD 2002284) in space group P2_1."]}, "run_times": {"this_property": ["r²SCAN single point with band energies, 2 runs (14 atoms, 48 k-points): 14 s (bands at 21 k-points) and 22 s (bands at 60 k-points) on 4 vCPUs (AMD EPYC).", "r²SCAN single point with band energies, 4 runs (14 atoms, 48 k-points): from 12 s to 19 s (both of those: bands at 320 k-points) on 16 vCPUs (AMD EPYC), summing to 69 s.", "BoltzTraP2, band interpolation and Boltzmann transport (14 atoms, 5 bands, 580 irreducible k-points): 21 s on 4 vCPUs (Intel Xeon).", "Together these used 22 vCPU-minutes."]}}